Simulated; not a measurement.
{"formula": "HgAsBr", "space_group": "P2_1/m", "property": "spin–orbit splittings at the band edges", "method": {"name": "r²SCAN with spin–orbit coupling", "program": "dft", "known_error": "In our tests on 11 semiconductors with no atom heavier than tellurium, r²SCAN's split-off energies were typically 5% under the measured ones (in Carrier and Wei, arXiv:cond-mat/0403409), while its gaps are usually too narrow, and its spin splittings have had only one test against measurement (Sakano et al., arXiv:1205.3005)."}, "notes": ["The bands, and so the gap, were made self-consistent with spin–orbit coupling, with no atom moved.", "The crystal has an inversion, which with time reversal keeps every level twofold, so no band's spins are split.", "Coordinates of k are in the reciprocal axes of the conventional cell.", "The remaining notes are on the crystal's structure and ground state.", "The gap in r²SCAN+rVV10 is typically 20 to 30% too narrow, by our tests."], "structure": {"cell": {"a": 6.418, "b": 3.667, "c": 7.798, "beta": 101.4}, "sites": [["Hg", "2e", 0.2128, 0.25, 0.3376], ["As", "2e", 0.1335, 0.25, 0.0079], ["Br", "2e", 0.7222, 0.25, 0.3912]], "relaxed_in": "r²SCAN+rVV10", "starting_structure": "a calculated one from the Alexandria database"}, "values": {"r²SCAN_gap_without_the_coupling_eV": 1.46, "r²SCAN_gap_with_the_coupling_eV": 1.44, "valence_top_at": "zone-boundary point k = (0.5, 0, 0)", "conduction_bottom_at": "near k = (0.25, 0, 0.1)", "valence_spin_splitting_meV": 0, "valence_spin_splitting_coefficient_α_eV_Å": 0, "conduction_spin_splitting_meV": 0, "conduction_spin_splitting_coefficient_α_eV_Å": 0}, "ground_state": {"method": "r²SCAN+rVV10", "program": "dft", "energy_above_hull_meV_per_atom": 60, "magnetic_order": "none"}, "notes_on_the_results": {"notes": ["Without the coupling, neither edge is a threefold level that lies clear of the other bands, so no split-off energy is given."]}, "run_times": {"this_property": ["r²SCAN single point, 2 runs (6 atoms): 7 s (54 k-points) and 11 s (200 k-points) on 4 vCPUs (Intel Xeon).", "r²SCAN single point with band energies, 4 runs (6 atoms, 54 k-points): from 7 s (bands at 10 k-points) to 24 s (bands at 117 k-points) on 4 vCPUs (Intel Xeon), summing to 55 s.", "r²SCAN+SOC single point with band energies (6 atoms, 54 k-points, with a search for the band edges over many further k-points): 8 s on 16 vCPUs (AMD EPYC).", "Together these used 7.0 vCPU-minutes."]}}